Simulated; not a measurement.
{"material": "amorphous Hf₅₅Ti₄₅ oxide", "family": "amorphous high-κ oxides", "design": {"base": "Ti", "second": "Hf", "second_percent": 55, "third": null, "third_percent": 0, "fourth": null, "fourth_percent": 0, "nitrogen": 0}, "nominal_atomic_percent": {"Hf": 18.33, "O": 66.67, "Ti": 15.0}, "method": "One cell of this glass, which learned potentials quenched from the melt and DFT then relaxed. One cell's values scatter about the glass's. Springs kept the hot anions from pairing. So fast a quench leaves more disorder than a real glass has, and the composition may really crystallise or unmix. VASP then calculated the cells in r²SCAN+rVV10 at one k-point, without spin. A learned potential proposes how the ions follow a strain or a field, and directions in which it slides are pinned. That can leave one cell's modulus a fifth too high. The moduli are Voigt's averages, an upper bound. Neighbours are counted within 1.32 times the cation's usual distance to its three nearest anions, and their means are over the cations. The mean bond length averages each kind of bond's median. The formation energy is from the elements' crystals and molecules, with no correction. The electrons' responses are plain r²SCAN's. The spectrum is of independent electrons on a finer mesh, with the empty bands raised by HSE06's shift. Tauc's line is fitted where α is 30,000 to 200,000 per cm, and no gap is given where it ends well below the cells' lowest transitions. The index is at 633 nm, from ε∞ in a finite field, with that spectrum's dispersion.", "check_against_measurements": {"summary": "Against measurements on dense films and bulk glasses of oxides and oxynitrides, this method's mean error, and its root-mean-square error in a change, were: density 1% low and 5% (45 cases); Young's modulus 18% low and 21% (29 cases); index 1% high and 3% (34 cases); dielectric constant κ 3% low and 37% (76 cases); Tauc gap 13% low and 23% (31 cases, and 1 with no value). Over amorphous materials of all sorts, they were 1% high and 2% for 50 bond lengths, and 1% high and 13% for 53 coordination numbers. No formation energy or thermal conductivity was compared.", "properties": {"density": {"bar": "met", "least_change_taken_as_resolved": "12%"}, "Young's modulus": {"bar": "missed, with an error in a change of 21% (23% among films), against a bar of 11% and 64% for predicting no change", "least_change_taken_as_resolved": "26%"}, "refractive index": {"bar": "missed, with an error in a change of 4.1% among films, against a bar of 3.5% and 19% for predicting no change", "least_change_taken_as_resolved": "7%"}, "dielectric constant κ": {"bar": "missed, with an error in a change of 37% (45% among films), against a bar of 15% and 90% for predicting no change", "least_change_taken_as_resolved": "57%"}, "Tauc gap": {"bar": "missed, with an error in a change of 23%, against a bar of 9% and 39% for predicting no change", "least_change_taken_as_resolved": "26%"}, "mean bond length": {"bar": "missed, with an error in a change of 2.7% among films, against a bar of 2% and 22% for predicting no change", "least_change_taken_as_resolved": "4%"}, "mean coordination number": {"bar": "missed, with an error in a change of 13% (15% among films), against a bar of 10% and 69% for predicting no change", "least_change_taken_as_resolved": "17%"}}}, "atoms_in_the_cell": {"Hf": 18, "O": 66, "Ti": 15}, "density_g_per_cm3": 7.025, "youngs_modulus_gpa": 131.583, "mean_coordination": 5.909, "mean_bond_length_angstrom": 2.03, "formation_energy_ev_per_atom": -3.537, "bulk_modulus_gpa": 115.614, "shear_modulus_gpa": 50.21, "failures": [], "structure_from_the_learned_potential": {"cubic_cell_side_angstrom": 10.574, "positions_angstrom": {"Hf": [[8.888, 4.654, 10.2], [9.719, 6.753, 6.931], [6.159, 2.318, 9.897], [6.803, 8.456, 4.63], [2.211, 4.785, 5.36], [1.296, 7.732, 2.843], [5.451, 0.127, 2.413], [8.901, 10.178, 2.614], [6.737, 3.055, 4.848], [8.079, 2.542, 2.069], [8.742, 0.423, 9.46], [7.181, 7.974, 0.825], [6.628, 8.266, 7.892], [1.02, 2.937, 0.304], [3.427, 3.396, 8.289], [3.821, 8.008, 4.528], [5.357, 0.548, 7.144], [10.436, 2.284, 4.738]], "O": [[0.351, 9.569, 2.634], [2.517, 3.11, 1.605], [5.404, 7.426, 5.926], [9.767, 3.497, 1.227], [9.014, 10.041, 7.697], [0.224, 8.215, 6.01], [6.007, 5.024, 4.756], [3.267, 7.773, 2.401], [8.797, 6.535, 0.142], [2.848, 4.868, 9.589], [5.182, 4.055, 9.43], [2.352, 6.543, 4.415], [4.868, 9.315, 8.095], [4.313, 1.527, 3.435], [7.127, 1.097, 3.276], [0.682, 4.082, 4.253], [3.523, 3.767, 4.139], [10.167, 3.086, 6.585], [9.411, 5.729, 5.293], [6.249, 3.492, 2.887], [4.642, 1.843, 8.501], [3.49, 0.424, 6.219], [9.055, 8.622, 1.31], [2.531, 7.296, 8.59], [8.095, 1.734, 5.986], [4.118, 7.201, 10.392], [1.122, 5.487, 7.076], [2.762, 9.71, 9.992], [6.759, 9.84, 6.279], [3.308, 10.285, 1.983], [5.118, 9.573, 4.202], [6.964, 4.041, 6.695], [5.382, 9.241, 0.846], [1.188, 0.932, 0.955], [0.337, 4.604, 9.852], [6.281, 6.191, 0.829], [7.054, 9.135, 2.603], [4.443, 4.894, 1.716], [10.37, 9.703, 9.942], [8.173, 0.791, 0.858], [8.68, 3.402, 3.957], [8.641, 9.433, 4.513], [10.404, 1.573, 9.52], [4.009, 4.967, 6.819], [2.182, 2.164, 9.342], [5.274, 2.076, 5.776], [2.526, 2.953, 6.435], [5.584, 7.136, 3.464], [2.149, 9.303, 4.192], [10.521, 7.157, 8.822], [1.555, 10.101, 7.828], [7.554, 8.751, 9.601], [1.745, 1.502, 4.083], [9.781, 1.379, 3.001], [0.026, 6.277, 2.744], [10.548, 0.382, 5.64], [5.316, 1.715, 1.018], [6.083, 6.411, 8.241], [7.926, 5.792, 2.871], [6.771, 0.673, 8.774], [7.32, 3.617, 0.503], [8.902, 5.129, 8.138], [8.224, 2.679, 8.985], [1.22, 7.666, 0.762], [7.946, 7.575, 6.492], [2.929, 8.482, 6.348]], "Ti": [[4.706, 5.518, 0.004], [1.717, 0.309, 2.608], [1.423, 5.891, 8.815], [3.634, 8.675, 0.78], [4.073, 3.156, 2.462], [1.277, 0.334, 9.555], [5.682, 5.585, 6.597], [9.55, 5.169, 3.657], [3.036, 8.906, 8.173], [1.333, 9.563, 5.928], [10.221, 7.93, 10.536], [3.402, 1.845, 5.121], [6.141, 5.506, 2.829], [8.622, 3.446, 7.361], [8.707, 10.566, 6.068]]}}, "structure_relaxed_by_dft": {"cubic_cell_side_angstrom": 10.563, "positions_angstrom": {"Hf": [[8.864, 4.661, 10.194], [9.717, 6.742, 6.919], [6.141, 2.31, 9.875], [6.807, 8.442, 4.626], [2.204, 4.782, 5.345], [1.308, 7.73, 2.851], [5.455, 0.122, 2.419], [8.907, 10.166, 2.618], [6.737, 3.036, 4.837], [8.055, 2.535, 2.057], [8.723, 0.42, 9.459], [7.19, 7.959, 0.835], [6.617, 8.253, 7.879], [0.989, 2.93, 0.318], [3.411, 3.383, 8.272], [3.83, 8.007, 4.531], [5.342, 0.537, 7.14], [10.411, 2.276, 4.735]], "O": [[0.355, 9.566, 2.648], [2.521, 3.108, 1.588], [5.411, 7.418, 5.922], [9.739, 3.514, 1.241], [9.014, 10.039, 7.693], [0.232, 8.199, 5.988], [5.997, 5.013, 4.745], [3.277, 7.766, 2.402], [8.786, 6.542, 0.148], [2.84, 4.865, 9.561], [5.167, 4.041, 9.396], [2.358, 6.541, 4.413], [4.861, 9.295, 8.092], [4.306, 1.522, 3.428], [7.117, 1.102, 3.295], [0.673, 4.073, 4.249], [3.517, 3.764, 4.122], [10.16, 3.081, 6.589], [9.376, 5.685, 5.301], [6.245, 3.49, 2.879], [4.614, 1.822, 8.499], [3.481, 0.416, 6.203], [9.054, 8.625, 1.302], [2.51, 7.288, 8.584], [8.11, 1.731, 5.947], [4.112, 7.196, 10.385], [1.116, 5.48, 7.059], [2.75, 9.708, 9.982], [6.753, 9.828, 6.278], [3.318, 10.277, 1.977], [5.121, 9.57, 4.202], [6.958, 4.025, 6.683], [5.388, 9.219, 0.859], [1.205, 0.933, 0.962], [0.323, 4.598, 9.847], [6.288, 6.173, 0.805], [7.059, 9.126, 2.607], [4.454, 4.895, 1.702], [10.365, 9.706, 9.925], [8.151, 0.776, 0.867], [8.663, 3.394, 3.948], [8.637, 9.416, 4.513], [10.38, 1.585, 9.566], [3.996, 4.963, 6.797], [2.156, 2.168, 9.325], [5.274, 2.068, 5.78], [2.522, 2.949, 6.418], [5.58, 7.137, 3.451], [2.158, 9.294, 4.186], [10.497, 7.149, 8.805], [1.558, 10.1, 7.818], [7.543, 8.745, 9.593], [1.743, 1.51, 4.08], [9.766, 1.387, 2.989], [0.023, 6.286, 2.776], [10.541, 0.377, 5.621], [5.324, 1.717, 1.027], [6.08, 6.396, 8.235], [7.914, 5.806, 2.862], [6.757, 0.667, 8.751], [7.301, 3.612, 0.485], [8.882, 5.127, 8.142], [8.206, 2.645, 8.971], [1.21, 7.671, 0.774], [7.95, 7.577, 6.484], [2.932, 8.472, 6.347]], "Ti": [[4.721, 5.518, 10.547], [1.724, 0.315, 2.615], [1.415, 5.871, 8.809], [3.634, 8.673, 0.79], [4.076, 3.153, 2.449], [1.288, 0.348, 9.54], [5.67, 5.575, 6.58], [9.533, 5.159, 3.649], [3.032, 8.888, 8.174], [1.342, 9.557, 5.919], [10.211, 7.936, 10.513], [3.407, 1.843, 5.114], [6.125, 5.503, 2.828], [8.616, 3.447, 7.365], [8.7, 10.55, 6.059]]}}, "run_times": ["melt and quench on the learned potential PET-MAD-S 1.6, 6 runs (99 to 102 atoms): 3,570 to 4,562 s each on 4 vCPUs (Intel Xeon).", "r²SCAN+rVV10 relaxation in VASP, 6 runs (99 to 102 atoms): 317 to 2,725 s each on 16 vCPUs (AMD EPYC, Intel Xeon).", "r²SCAN response to a field in VASP, 4 runs (99 to 102 atoms): 987 to 2,103 s each on 16 vCPUs (AMD EPYC, Intel Xeon).", "r²SCAN+rVV10 force constants in VASP, 4 runs (99 to 102 atoms): 640 to 1,059 s each on 16 vCPUs (AMD EPYC, Intel Xeon).", "r²SCAN+rVV10 elastic constants in VASP, 6 runs (99 to 102 atoms): 1,147 to 4,251 s each on 16 vCPUs (AMD EPYC, Intel Xeon).", "HSE06 levels in VASP, 4 runs (99 to 102 atoms): 198 to 263 s each on 16 vCPUs (AMD EPYC, Intel Xeon).", "r²SCAN optical spectrum in VASP, 4 runs (99 to 102 atoms): 755 to 1,145 s each on 16 vCPUs (AMD EPYC, Intel Xeon)."]}